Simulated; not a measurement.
{"series": "on β-Si₃N₄(0001) with 6.0 NH₂ and 6.0 NH per nm²: first MCl₃ binds at N–H and loses Cl as HCl; and in this step the grafted group loses Cl as HCl to another N–H", "what_changes": "the central atom M", "about": "These values are gathered from the members' own records, and the series may have further members that aren't given here. A pair of members is compared in the methods that have both. The methods disagree on it if two put it in opposite orders, each by more than any stated margin, and it's otherwise too close to tell if one is within that margin. Signs are counted likewise. A percentage is null where the mean size is within the margin. Agreement between methods doesn't show that they're right.", "quantities": [{"quantity": "the largest rise on the whole way from the reactants to the products, any desorption included, in eV", "methods_and_checks": [{"for": ["Al"], "about": "Plane-wave PAW DFT on slabs in VASP 6.6.1, with no zero-point terms. A learned potential proposed the structures, r²SCAN+rVV10 converged them, and any other method is a single point on those. This sort of step missed our check against measurements. Against 4 measured apparent activation energies, of silanes with silica's OH and of water with Al–CH₃, with zero-point terms added, r²SCAN+rVV10 was off by 0.27 eV on average (31% of their mean size), and too low in 2. On the same structures the error was 0.26 eV (30%) in HSE06-D3(BJ), 0.28 eV (33%) in rev-vdW-DF2, 0.48 eV (56%) in RPBE. Of 5 differences over 0.3 eV between those cases, r²SCAN+rVV10 had the right sign in 3, and was off by 0.45 eV (55%) on average. One reference was measured in supercritical CO₂, and one is our slope through two measured rates. No barrier of a metal precursor, or on a nitride, was checked. As a rough test of energies, one molecule's ligand exchanges in r²SCAN+rVV10 released this share of a whole cycle's measured heat, which includes the film's condensation: 72% for Al₂O₃. These checks, and any counts of repeated searches, are from calculations in our DFT code, another code. On our DFT code's structures for 81 cases, VASP's barriers and energies differed from that code's by a mean 0.016 eV in r²SCAN+rVV10 (1.4% of their mean size), by 0.009 eV or less in HSE06-D3(BJ) and RPBE (under 1%), and by 0.031 eV in rev-vdW-DF2 (3%). In the 38 quickest of 64 cases that were repeated whole, r²SCAN+rVV10's values differed by a median 0.013 eV (1%). But three of those searches ended with another path or site, and had values up to fourfold, or 1.5 eV, apart. RPBE has no dispersion term, so can put a state that dispersion binds, as it does a large adsorbed molecule, far too high. The methods' agreement is therefore also counted without it. A value “on a cluster” is a hybrid's on the slab, corrected to the named method on a cluster that is cut from it, and so isn't independent of that hybrid's."}, {"for": ["B"], "about": "Plane-wave PAW DFT on slabs in VASP 6.6.1, with no zero-point terms. A learned potential proposed the structures, r²SCAN+rVV10 converged them, and any other method is a single point on those. This sort of step missed our check against measurements. Against 4 measured apparent activation energies, of silanes with silica's OH and of water with Al–CH₃, with zero-point terms added, r²SCAN+rVV10 was off by 0.27 eV on average (31% of their mean size), and too low in 2. On the same structures the error was 0.26 eV (30%) in HSE06-D3(BJ), 0.28 eV (33%) in rev-vdW-DF2, 0.48 eV (56%) in RPBE. Of 5 differences over 0.3 eV between those cases, r²SCAN+rVV10 had the right sign in 3, and was off by 0.45 eV (55%) on average. One reference was measured in supercritical CO₂, and one is our slope through two measured rates. No barrier of a metal precursor, or on a nitride, was checked. As a rough test of energies, one molecule's ligand exchanges in r²SCAN+rVV10 released this share of a whole cycle's measured heat, which includes the film's condensation: 72% for Al₂O₃. These checks, and any counts of repeated searches, are from calculations in our DFT code, another code. On our DFT code's structures for 81 cases, VASP's barriers and energies differed from that code's by a mean 0.016 eV in r²SCAN+rVV10 (1.4% of their mean size), by 0.009 eV or less in HSE06-D3(BJ) and RPBE (under 1%), and by 0.031 eV in rev-vdW-DF2 (3%). In the 38 quickest of 64 cases that were repeated whole, r²SCAN+rVV10's values differed by a median 0.013 eV (1%). But three of those searches ended with another path or site, and had values up to fourfold, or 1.5 eV, apart. RPBE has no dispersion term, so can put a state that dispersion binds, as it does a large adsorbed molecule, far too high. The methods' agreement is therefore also counted without it."}], "members": [{"member": "Al", "note": "Its own record lists a doubt.", "r²SCAN+rVV10": 1.51, "HSE06-D3(BJ)": 1.49, "rev-vdW-DF2": 1.4, "RPBE": 0.83, "ωB97M-V on a cluster": 1.5}, {"member": "B", "note": "Its own record lists a doubt. One of its bonds parts where no saddle was located, so its value may be too low.", "r²SCAN+rVV10": 1.08, "HSE06-D3(BJ)": 1.1, "rev-vdW-DF2": 1.09, "RPBE": 1.54}], "agreement": {"margin": 0.03, "all methods but RPBE and ωB97M-V on a cluster": {"on_each_member's_sign": {"agree": 2, "disagree": 0}, "on_each_pair's_order": {"agree": 1, "disagree": 0}}, "all methods": {"on_each_member's_sign": {"agree": 2, "disagree": 0}, "on_each_pair's_order": {"agree": 0, "disagree": 1}}, "HSE06-D3(BJ) against r²SCAN+rVV10": {"on_each_member's_sign": {"agree": 2, "disagree": 0}, "on_each_pair's_order": {"agree": 1, "disagree": 0}, "mean_difference": 0.0, "mean_absolute_difference_as_percent_of_the_mean_size": 1.5, "mean_absolute_difference_in_changes_between_members_as_percent_of_their_mean_size": 9.3}, "rev-vdW-DF2 against r²SCAN+rVV10": {"on_each_member's_sign": {"agree": 2, "disagree": 0}, "on_each_pair's_order": {"agree": 1, "disagree": 0}, "mean_difference": -0.05, "mean_absolute_difference_as_percent_of_the_mean_size": 4.6, "mean_absolute_difference_in_changes_between_members_as_percent_of_their_mean_size": 27.9}, "RPBE against r²SCAN+rVV10": {"on_each_member's_sign": {"agree": 2, "disagree": 0}, "on_each_pair's_order": {"agree": 0, "disagree": 1}, "mean_difference": -0.11, "mean_absolute_difference_as_percent_of_the_mean_size": 44.0, "mean_absolute_difference_in_changes_between_members_as_percent_of_their_mean_size": 265.1}}}, {"quantity": "the reaction energy, in eV", "methods_and_checks": [{"for": ["Al"], "about": "Plane-wave PAW DFT on slabs in VASP 6.6.1, with no zero-point terms. A learned potential proposed the structures, r²SCAN+rVV10 converged them, and any other method is a single point on those. This sort of step missed our check against measurements. Against 4 measured apparent activation energies, of silanes with silica's OH and of water with Al–CH₃, with zero-point terms added, r²SCAN+rVV10 was off by 0.27 eV on average (31% of their mean size), and too low in 2. On the same structures the error was 0.26 eV (30%) in HSE06-D3(BJ), 0.28 eV (33%) in rev-vdW-DF2, 0.48 eV (56%) in RPBE. Of 5 differences over 0.3 eV between those cases, r²SCAN+rVV10 had the right sign in 3, and was off by 0.45 eV (55%) on average. One reference was measured in supercritical CO₂, and one is our slope through two measured rates. No barrier of a metal precursor, or on a nitride, was checked. As a rough test of energies, one molecule's ligand exchanges in r²SCAN+rVV10 released this share of a whole cycle's measured heat, which includes the film's condensation: 72% for Al₂O₃. These checks, and any counts of repeated searches, are from calculations in our DFT code, another code. On our DFT code's structures for 81 cases, VASP's barriers and energies differed from that code's by a mean 0.016 eV in r²SCAN+rVV10 (1.4% of their mean size), by 0.009 eV or less in HSE06-D3(BJ) and RPBE (under 1%), and by 0.031 eV in rev-vdW-DF2 (3%). In the 38 quickest of 64 cases that were repeated whole, r²SCAN+rVV10's values differed by a median 0.013 eV (1%). But three of those searches ended with another path or site, and had values up to fourfold, or 1.5 eV, apart. RPBE has no dispersion term, so can put a state that dispersion binds, as it does a large adsorbed molecule, far too high. The methods' agreement is therefore also counted without it. A value “on a cluster” is a hybrid's on the slab, corrected to the named method on a cluster that is cut from it, and so isn't independent of that hybrid's."}, {"for": ["B"], "about": "Plane-wave PAW DFT on slabs in VASP 6.6.1, with no zero-point terms. A learned potential proposed the structures, r²SCAN+rVV10 converged them, and any other method is a single point on those. This sort of step missed our check against measurements. Against 4 measured apparent activation energies, of silanes with silica's OH and of water with Al–CH₃, with zero-point terms added, r²SCAN+rVV10 was off by 0.27 eV on average (31% of their mean size), and too low in 2. On the same structures the error was 0.26 eV (30%) in HSE06-D3(BJ), 0.28 eV (33%) in rev-vdW-DF2, 0.48 eV (56%) in RPBE. Of 5 differences over 0.3 eV between those cases, r²SCAN+rVV10 had the right sign in 3, and was off by 0.45 eV (55%) on average. One reference was measured in supercritical CO₂, and one is our slope through two measured rates. No barrier of a metal precursor, or on a nitride, was checked. As a rough test of energies, one molecule's ligand exchanges in r²SCAN+rVV10 released this share of a whole cycle's measured heat, which includes the film's condensation: 72% for Al₂O₃. These checks, and any counts of repeated searches, are from calculations in our DFT code, another code. On our DFT code's structures for 81 cases, VASP's barriers and energies differed from that code's by a mean 0.016 eV in r²SCAN+rVV10 (1.4% of their mean size), by 0.009 eV or less in HSE06-D3(BJ) and RPBE (under 1%), and by 0.031 eV in rev-vdW-DF2 (3%). In the 38 quickest of 64 cases that were repeated whole, r²SCAN+rVV10's values differed by a median 0.013 eV (1%). But three of those searches ended with another path or site, and had values up to fourfold, or 1.5 eV, apart. RPBE has no dispersion term, so can put a state that dispersion binds, as it does a large adsorbed molecule, far too high. The methods' agreement is therefore also counted without it."}], "members": [{"member": "Al", "note": "Its own record lists a doubt.", "r²SCAN+rVV10": 1.51, "HSE06-D3(BJ)": 1.49, "rev-vdW-DF2": 1.4, "RPBE": 0.69, "ωB97M-V on a cluster": 1.5}, {"member": "B", "note": "Its own record lists a doubt.", "r²SCAN+rVV10": 0.36, "HSE06-D3(BJ)": 0.36, "rev-vdW-DF2": 0.32, "RPBE": 0.14}], "agreement": {"margin": 0.03, "all methods but RPBE and ωB97M-V on a cluster": {"on_each_member's_sign": {"agree": 2, "disagree": 0}, "on_each_pair's_order": {"agree": 1, "disagree": 0}}, "all methods": {"on_each_member's_sign": {"agree": 2, "disagree": 0}, "on_each_pair's_order": {"agree": 1, "disagree": 0}}, "HSE06-D3(BJ) against r²SCAN+rVV10": {"on_each_member's_sign": {"agree": 2, "disagree": 0}, "on_each_pair's_order": {"agree": 1, "disagree": 0}, "mean_difference": -0.01, "mean_absolute_difference_as_percent_of_the_mean_size": 1.1, "mean_absolute_difference_in_changes_between_members_as_percent_of_their_mean_size": 1.7}, "rev-vdW-DF2 against r²SCAN+rVV10": {"on_each_member's_sign": {"agree": 2, "disagree": 0}, "on_each_pair's_order": {"agree": 1, "disagree": 0}, "mean_difference": -0.075, "mean_absolute_difference_as_percent_of_the_mean_size": 8.0, "mean_absolute_difference_in_changes_between_members_as_percent_of_their_mean_size": 6.1}, "RPBE against r²SCAN+rVV10": {"on_each_member's_sign": {"agree": 2, "disagree": 0}, "on_each_pair's_order": {"agree": 1, "disagree": 0}, "mean_difference": -0.52, "mean_absolute_difference_as_percent_of_the_mean_size": 55.6, "mean_absolute_difference_in_changes_between_members_as_percent_of_their_mean_size": 52.2}}}]}